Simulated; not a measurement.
{"material": "ZrRh₃ on AlN(000-1)", "family": "contacts to nitride semiconductors", "design": {"semiconductor": "AlN", "face": "(000-1)", "contact": "ZrRh3"}, "name": "ZrRh₃ on AlN(000-1)", "semiconductor": "AlN", "semiconductor_face": "(000-1)", "contact": "ZrRh3", "contact_structure": "relaxed from COD 1539035", "contact_space_group": "Pm-3m", "spin": "none, so any magnetic order is left out", "terminating_element": null, "segregated_element": null, "method": "Periodic cells of alternating semiconductor and contact, each with two interfaces and its own orientation of the contact, which takes the strain. The learned potential PET-MAD chose each cell's endings and arrangement. Our DFT code then relaxed all but the semiconductor's middle in r²SCAN (PAW, 480 eV). A barrier joins r²SCAN's Fermi level to the bulk's HSE06 band edges through the electrostatic potential in that middle, with spin–orbit coupling in the valence edge. It is the named face's, and the interface energy is the mean of that face's and the opposite one's. The interface energy is against the bulk semiconductor and the strained contact, whose strain energy is the learned potential's, at the chemical potentials given, which are in the middle of any range that is left free, and against the pure element for any added atoms. That with no reservoir has each cell at the potentials that favour it least, of those that the two crystals allow. A relaxation has settled once its forces are under 0.12 eV/Å and the next step promises under 0.03 eV, or once they are under 0.35 eV/Å and two steps have gained under 0.03 eV.", "check_against_measurements": {"summary": "This method failed its comparison with measurements on such contacts. Against published electron barriers of 13 contacts on GaN and AlN, it was 1.16 eV off (root mean square), though studies of n-type and p-type layers differ by more than that among themselves. Within one study, the difference between two contacts was 1.00 eV off, which is worse than the 0.42 eV of predicting none. AlGaN₂, BN, most compounds and interface energies are unchecked. That comparison came before the search was made to favour stoichiometric faces, and a rerun of most of its cases was still worse than predicting none. The calculated gaps of GaN and AlN are 3.15 and 5.61 eV, against a measured 3.43 (Liu et al., MRS Proceedings) and 6.02 (Physical Review B 82, 075208, 2010). So these values are this method's, and aren't known to be a real contact's.", "properties": {}}, "notes": ["on this polar face the barrier is rough, as the potential's slope in the semiconductor's middle is followed in a straight line to the face", "every interface is clean and at 0 K; the search lets the outer 3 to 4 Å of each crystal mix, which for a reactive metal can take up most or all of the contact, as that may be only 11 Å thick", "the search is short and can miss the lowest arrangement, and the barriers have no image lowering or band bending", "the k-mesh is shifted to leave out the zone's centre, so states at a band's very edge aren't sampled; a negative barrier means that the Fermi level lies in the band, and its size is rough", "VASP supplied the band edges' small steps from the k-mesh to the true extrema, and the spin–orbit shift", "in choosing the cells, any more or less N than a stoichiometric face has was priced at whichever end of the semiconductor's range of chemical potentials favours it least", "the search could add or remove outer atoms, so the element that meets the contact needn't be the one that usually ends this face"], "electron_barrier_eV": 2.38, "hole_barrier_eV": 3.23, "hse06_band_gap_eV": 5.61, "interface_energy_J_per_m2": 1.94, "interface_energy_with_no_reservoir_J_per_m2": 2.6, "values_are": "means over the cells", "cells_without_a_result": 0, "barrier_standard_error_eV": 0.48, "barrier_standard_error_is": "from these cells' scatter", "chemical_potentials_against_the_elements_eV": {"Al": -1.63, "N": -1.63, "Zr": -1.49, "Rh": -0.5}, "cells": [{"contact_face": "(100)", "contact_strains_percent": [0.6, -3.2], "area_angstrom2": 75.2, "formula": "Al81N81Rh50Zr20", "electron_barrier_eV": 2.85, "hole_barrier_eV": 2.75, "interface_energy_J_per_m2": 1.88, "rough_electron_barrier_at_the_opposite_face_eV": 2.97, "k_mesh": [6, 2, 1], "largest_force_eV_per_angstrom": 0.021, "relaxation_settled": true, "thickest_mixed_layer_angstrom": 0.0, "contact_atoms": 70, "contact_atoms_over_3.6_angstrom_from_the_semiconductors": 50, "structure_from_the_learned_potential": {"lattice_angstrom": [[4.659, 2.69, 0.0], [-9.318, 10.759, 0.0], [-5.148, 3.878, 37.005]], "species": ["Rh", "Rh", "Rh", "Rh", "Rh", "Rh", "Rh", "Rh", "Rh", "Rh", "Zr", "Zr", "Zr", "Zr", "Zr", "Rh", "Rh", "Rh", "Rh", "Rh", "Al", "Al", "Al", "Al", "Al", "Al", "Al", "Al", "Al", "N", "N", "N", "N", "N", "N", "N", "N", "N", "Al", "Al", "Al", "Al", "Al", "Al", "Al", "Al", "Al", "N", "N", "N", "N", "N", "N", "N", "N", "N", "Al", "Al", "Al", "Al", "Al", "Al", "Al", "Al", "Al", "N", "N", "N", "N", "N", "N", "N", "N", "N", "Al", "Al", "Al", "Al", "Al", "Al", "Al", "Al", "Al", "N", "N", "N", "N", "N", "N", "N", "N", "N", "Al", "Al", "Al", "Al", "Al", "Al", "Al", "Al", "Al", "N", "N", "N", "N", "N", "N", "N", "N", "N", "Al", "Al", "Al", "Al", "Al", "Al", "Al", "Al", "Al", "N", "N", "N", "N", "N", "N", "N", "N", "N", "Al", "Al", "Al", "Al", "Al", "Al", "Al", "Al", "Al", "N", "N", "N", "N", "N", "N", "N", "N", "N", "Al", "Al", "Al", "Al", "Al", "Al", "Al", "Al", "Al", "N", "N", "N", "N", "N", "N", "N", "N", "N", "Al", "Al", "Al", "Al", "Al", "Al", "Al", "Al", "Al", "N", "N", "N", "N", "N", "N", "N", "N", "N", "Zr", "Rh", "Zr", "Zr", "Zr", "Zr", "Rh", "Rh", "Rh", "Rh", "Rh", "Rh", "Rh", "Rh", "Rh", "Rh", "Rh", "Rh", "Rh", "Rh", "Zr", "Zr", "Zr", "Zr", "Zr", "Rh", "Rh", "Rh", "Rh", "Rh", "Rh", "Rh", "Rh", "Rh", "Rh", "Rh", "Rh", "Rh", "Rh", "Rh", "Zr", "Zr", "Zr", "Zr", "Zr", "Rh", "Rh", "Rh", "Rh", "Rh"], "cartesian_positions_angstrom": [[-9.102, 10.677, -14.747], [-3.05, 10.949, -14.746], [-1.654, 8.534, -14.734], [-0.222, 6.132, -14.734], [-1.181, 2.338, -14.731], [-2.548, 4.784, -14.732], [-6.748, 12.042, -14.729], [-5.348, 9.616, -14.726], [1.162, 3.699, -14.723], [-3.962, 7.194, -14.724], [-5.896, 7.763, -12.9], [0.693, 1.733, -12.9], [1.606, 5.684, -12.825], [-2.023, 6.59, -12.824], [-4.871, 11.515, -12.792], [-7.2, 10.164, -12.737], [-4.446, 5.382, -12.688], [-0.649, 4.19, -12.684], [2.95, 3.18, -12.591], [-3.52, 9.005, -12.587], [-3.21, 5.33, -10.346], [-0.091, 5.313, -10.347], [4.625, 2.71, -10.332], [-3.099, 10.72, -10.331], [-6.349, 10.681, -10.34], [-1.505, 8.162, -10.287], [-1.445, 2.682, -10.28], [1.649, 2.776, -10.203], [-4.537, 8.11, -10.195], [-4.711, 11.622, -9.824], [-1.619, 6.302, -9.786], [1.545, 6.203, -9.782], [1.512, 0.938, -9.686], [-6.195, 8.913, -9.681], [-4.639, 6.316, -9.604], [0.046, 3.583, -9.603], [3.165, 3.624, -9.563], [-3.04, 8.997, -9.565], [-4.671, 11.648, -7.814], [-1.569, 6.284, -7.804], [1.552, 6.258, -7.802], [1.54, 0.903, -7.759], [-6.213, 8.954, -7.756], [-4.655, 6.278, -7.712], [0.005, 3.589, -7.711], [3.12, 3.594, -7.681], [-3.091, 8.975, -7.682], [-6.213, 10.76, -7.212], [-3.094, 5.361, -7.205], [-0.01, 5.398, -7.205], [-4.648, 13.424, -7.179], [-3.121, 10.78, -7.178], [-1.545, 8.054, -7.16], [-1.562, 2.704, -7.16], [-4.66, 8.074, -7.154], [1.557, 2.685, -7.153], [-6.21, 10.76, -5.282], [-4.661, 8.071, -5.252], [-3.112, 10.77, -5.265], [-3.098, 5.372, -5.279], [-1.548, 8.06, -5.256], [-1.558, 2.698, -5.255], [-0.002, 5.389, -5.279], [0.007, -0.011, -5.265], [1.554, 2.686, -5.252], [1.555, 0.891, -4.687], [-6.215, 8.97, -4.688], [-4.665, 11.652, -4.683], [-4.653, 6.272, -4.69], [-3.102, 8.97, -4.69], [-3.112, 3.587, -4.685], [-1.555, 6.27, -4.684], [3.112, 3.586, -4.69], [0.0, 3.593, -4.69], [1.553, 0.897, -2.781], [-6.212, 8.966, -2.781], [-4.659, 11.656, -2.781], [-4.659, 6.276, -2.781], [-3.106, 8.966, -2.781], [-3.106, 3.586, -2.781], [-1.553, 6.276, -2.781], [3.106, 3.586, -2.781], [0.0, 3.586, -2.781], [-6.212, 10.759, -2.193], [-4.659, 8.069, -2.193], [-3.106, 10.759, -2.193], [-3.106, 5.38, -2.193], [-1.553, 8.069, -2.193], [-1.553, 2.69, -2.193], [0.0, 5.38, -2.193], [0.0, 0.0, -2.193], [1.553, 2.69, -2.193], [-6.212, 10.759, -0.294], [-4.659, 8.069, -0.294], [-3.106, 10.759, -0.294], [-3.106, 5.38, -0.294], [-1.553, 8.069, -0.294], [-1.553, 2.69, -0.294], [0.0, 5.38, -0.294], [0.0, 0.0, -0.294], [1.553, 2.69, -0.294], [1.553, 0.897, 0.294], [-6.212, 8.966, 0.294], [-4.659, 11.656, 0.294], [-4.659, 6.276, 0.294], [-3.106, 8.966, 0.294], [-3.106, 3.586, 0.294], [-1.553, 6.276, 0.294], [3.106, 3.586, 0.294], [0.0, 3.586, 0.294], [1.553, 0.897, 2.193], [-6.212, 8.966, 2.193], [-4.659, 11.656, 2.193], [-4.659, 6.276, 2.193], [-3.106, 8.966, 2.193], [-3.106, 3.586, 2.193], [-1.553, 6.276, 2.193], [3.106, 3.586, 2.193], [0.0, 3.586, 2.193], [-6.212, 10.759, 2.781], [-4.659, 8.069, 2.781], [-3.106, 10.759, 2.781], [-3.106, 5.38, 2.781], [-1.553, 8.069, 2.781], [-1.553, 2.69, 2.781], [0.0, 5.38, 2.781], [0.0, 0.0, 2.781], [1.553, 2.69, 2.781], [-6.21, 10.759, 4.672], [-4.656, 8.067, 4.681], [-3.104, 10.755, 4.679], [-3.109, 5.383, 4.679], [-1.553, 8.073, 4.681], [-1.552, 2.688, 4.676], [0.001, 5.38, 4.672], [-0.0, 0.001, 4.676], [1.556, 2.691, 4.674], [1.554, 0.897, 5.271], [-6.211, 8.966, 5.273], [-4.658, 11.655, 5.271], [-4.662, 6.276, 5.293], [-3.107, 8.963, 5.293], [-3.106, 3.586, 5.271], [-1.552, 6.276, 5.273], [3.105, 3.585, 5.283], [0.002, 3.586, 5.271], [-4.651, 11.664, 7.157], [-3.095, 3.59, 7.156], [-6.209, 8.964, 7.159], [-1.553, 6.28, 7.159], [0.001, 3.582, 7.156], [1.548, 0.9, 7.158], [3.104, 3.586, 7.182], [-3.112, 8.959, 7.198], [-4.668, 6.274, 7.198], [-3.102, 10.77, 7.766], [-3.094, 5.378, 7.766], [0.005, 5.377, 7.763], [-6.211, 10.764, 7.762], [-1.547, 2.696, 7.766], [-9.31, 10.761, 7.767], [1.541, 2.684, 7.781], [-4.678, 8.072, 7.798], [-1.561, 8.051, 7.799], [0.058, 5.405, 9.626], [-6.161, 10.792, 9.627], [-3.094, 10.79, 9.648], [-3.072, 5.372, 9.649], [-1.547, 2.681, 9.658], [-0.005, 0.007, 9.66], [1.549, 2.686, 9.674], [-4.683, 8.063, 9.708], [-1.569, 8.049, 9.709], [3.101, 3.584, 10.188], [-4.643, 6.24, 10.225], [-3.128, 8.995, 10.227], [-3.078, 3.589, 10.232], [-4.642, 11.674, 10.233], [-6.244, 9.023, 10.336], [-7.763, 11.641, 10.329], [-0.012, 3.594, 10.332], [-1.516, 6.215, 10.34], [-0.79, 4.596, 12.237], [0.714, 2.222, 12.237], [-7.294, 10.494, 12.246], [-3.459, 9.378, 12.357], [-4.489, 5.785, 12.358], [3.018, 3.541, 12.352], [-4.877, 11.791, 12.353], [1.548, 6.035, 12.354], [-2.055, 6.989, 12.38], [-5.862, 8.197, 12.382], [1.112, 4.086, 14.241], [2.533, 1.628, 14.242], [-1.195, 2.747, 14.255], [0.219, 0.302, 14.257], [-3.974, 7.582, 14.314], [-1.644, 8.926, 14.314], [-0.264, 6.48, 14.329], [-5.399, 9.999, 14.333], [-2.594, 5.149, 14.343], [-3.06, 11.338, 14.346], [-7.256, 10.539, 16.3], [-3.526, 9.468, 16.312], [-0.728, 4.607, 16.298], [2.993, 3.537, 16.249], [-4.45, 5.683, 16.309], [-4.933, 11.89, 16.278], [-5.85, 8.115, 16.307], [1.605, 5.941, 16.275], [0.668, 2.192, 16.254], [-2.122, 7.036, 16.306], [-5.387, 10.0, 18.288], [-1.656, 8.919, 18.29], [1.141, 4.067, 18.269], [0.197, 0.316, 18.268], [-2.59, 5.144, 18.284], [2.531, 1.663, 18.27], [-3.058, 11.346, 18.288], [-0.257, 6.491, 18.286], [-1.193, 2.719, 18.268], [-3.987, 7.574, 18.288], [-7.254, 10.545, 20.251], [-3.518, 9.456, 20.257], [-0.729, 4.607, 20.24], [2.998, 3.535, 20.262], [-4.458, 5.694, 20.268], [-4.917, 11.886, 20.28], [-5.848, 8.119, 20.285], [1.609, 5.955, 20.281], [0.664, 2.19, 20.266], [-2.127, 7.029, 20.272]]}, "structure_relaxed_in_r2scan": {"lattice_angstrom": [[4.659, 2.69, 0.0], [-9.318, 10.759, 0.0], [-5.22, 3.826, 36.997]], "species": ["Rh", "Rh", "Rh", "Rh", "Rh", "Rh", "Rh", "Rh", "Rh", "Rh", "Zr", "Zr", "Zr", "Zr", "Zr", "Rh", "Rh", "Rh", "Rh", "Rh", "Al", "Al", "Al", "Al", "Al", "Al", "Al", "Al", "Al", "N", "N", "N", "N", "N", "N", "N", "N", "N", "Al", "Al", "Al", "Al", "Al", "Al", "Al", "Al", "Al", "N", "N", "N", "N", "N", "N", "N", "N", "N", "Al", "Al", "Al", "Al", "Al", "Al", "Al", "Al", "Al", "N", "N", "N", "N", "N", "N", "N", "N", "N", "Al", "Al", "Al", "Al", "Al", "Al", "Al", "Al", "Al", "N", "N", "N", "N", "N", "N", "N", "N", "N", "Al", "Al", "Al", "Al", "Al", "Al", "Al", "Al", "Al", "N", "N", "N", "N", "N", "N", "N", "N", "N", "Al", "Al", "Al", "Al", "Al", "Al", "Al", "Al", "Al", "N", "N", "N", "N", "N", "N", "N", "N", "N", "Al", "Al", "Al", "Al", "Al", "Al", "Al", "Al", "Al", "N", "N", "N", "N", "N", "N", "N", "N", "N", "Al", "Al", "Al", "Al", "Al", "Al", "Al", "Al", "Al", "N", "N", "N", "N", "N", "N", "N", "N", "N", "Al", "Al", "Al", "Al", "Al", "Al", "Al", "Al", "Al", "N", "N", "N", "N", "N", "N", "N", "N", "N", "Zr", "Rh", "Zr", "Zr", "Zr", "Zr", "Rh", "Rh", "Rh", "Rh", "Rh", "Rh", "Rh", "Rh", "Rh", "Rh", "Rh", "Rh", "Rh", "Rh", "Zr", "Zr", "Zr", "Zr", "Zr", "Rh", "Rh", "Rh", "Rh", "Rh", "Rh", "Rh", "Rh", "Rh", "Rh", "Rh", "Rh", "Rh", "Rh", "Rh", "Zr", "Zr", "Zr", "Zr", "Zr", "Rh", "Rh", "Rh", "Rh", "Rh"], "cartesian_positions_angstrom": [[-9.029, 10.725, -14.758], [-2.981, 11.002, -14.757], [-1.574, 8.581, -14.755], [-0.155, 6.18, -14.729], [-1.106, 2.394, -14.752], [-2.48, 4.829, -14.728], [-6.672, 12.089, -14.732], [-5.275, 9.671, -14.73], [1.238, 3.753, -14.747], [-3.881, 7.24, -14.748], [-5.817, 7.834, -12.94], [0.793, 1.776, -12.935], [1.659, 5.739, -12.85], [-1.953, 6.62, -12.845], [-4.808, 11.563, -12.811], [-7.134, 10.205, -12.768], [-4.385, 5.453, -12.702], [-0.566, 4.212, -12.705], [3.04, 3.272, -12.629], [-3.408, 9.047, -12.629], [-3.197, 5.34, -10.346], [-0.076, 5.321, -10.35], [4.622, 2.724, -10.335], [-3.09, 10.712, -10.334], [-6.327, 10.694, -10.361], [-1.519, 8.164, -10.273], [-1.453, 2.671, -10.268], [1.639, 2.775, -10.208], [-4.542, 8.102, -10.206], [-4.695, 11.633, -9.815], [-1.605, 6.301, -9.769], [1.551, 6.217, -9.766], [1.52, 0.934, -9.682], [-6.194, 8.921, -9.679], [-4.643, 6.307, -9.597], [0.036, 3.586, -9.598], [3.154, 3.618, -9.552], [-3.053, 8.992, -9.554], [-4.67, 11.648, -7.835], [-1.57, 6.282, -7.814], [1.55, 6.257, -7.813], [1.539, 0.901, -7.775], [-6.214, 8.952, -7.773], [-4.658, 6.276, -7.724], [0.0, 3.588, -7.724], [3.116, 3.59, -7.694], [-3.097, 8.973, -7.695], [-6.213, 10.759, -7.209], [-3.096, 5.361, -7.196], [-0.012, 5.397, -7.196], [-4.649, 13.424, -7.173], [-3.122, 10.779, -7.173], [-1.548, 8.053, -7.152], [-1.564, 2.701, -7.152], [-4.664, 8.072, -7.146], [1.552, 2.684, -7.146], [-6.211, 10.76, -5.291], [-4.665, 8.07, -5.256], [-3.114, 10.77, -5.272], [-3.1, 5.371, -5.284], [-1.551, 8.058, -5.26], [-1.561, 2.696, -5.26], [-0.005, 5.389, -5.284], [0.005, -0.013, -5.272], [1.551, 2.684, -5.256], [1.554, 0.89, -4.681], [-6.217, 8.97, -4.682], [-4.667, 11.651, -4.677], [-4.654, 6.271, -4.683], [-3.104, 8.97, -4.684], [-3.113, 3.586, -4.678], [-1.556, 6.269, -4.677], [3.11, 3.585, -4.684], [-0.002, 3.593, -4.683], [1.553, 0.897, -2.781], [-6.212, 8.966, -2.781], [-4.659, 11.656, -2.781], [-4.659, 6.276, -2.781], [-3.106, 8.966, -2.781], [-3.106, 3.586, -2.781], [-1.553, 6.276, -2.781], [3.106, 3.586, -2.781], [0.0, 3.586, -2.781], [-6.212, 10.759, -2.193], [-4.659, 8.069, -2.193], [-3.106, 10.759, -2.193], [-3.106, 5.38, -2.193], [-1.553, 8.069, -2.193], [-1.553, 2.69, -2.193], [0.0, 5.38, -2.193], [0.0, 0.0, -2.193], [1.553, 2.69, -2.193], [-6.212, 10.759, -0.294], [-4.659, 8.069, -0.294], [-3.106, 10.759, -0.294], [-3.106, 5.38, -0.294], [-1.553, 8.069, -0.294], [-1.553, 2.69, -0.294], [0.0, 5.38, -0.294], [0.0, 0.0, -0.294], [1.553, 2.69, -0.294], [1.553, 0.897, 0.294], [-6.212, 8.966, 0.294], [-4.659, 11.656, 0.294], [-4.659, 6.276, 0.294], [-3.106, 8.966, 0.294], [-3.106, 3.586, 0.294], [-1.553, 6.276, 0.294], [3.106, 3.586, 0.294], [0.0, 3.586, 0.294], [1.553, 0.897, 2.193], [-6.212, 8.966, 2.193], [-4.659, 11.656, 2.193], [-4.659, 6.276, 2.193], [-3.106, 8.966, 2.193], [-3.106, 3.586, 2.193], [-1.553, 6.276, 2.193], [3.106, 3.586, 2.193], [0.0, 3.586, 2.193], [-6.212, 10.759, 2.781], [-4.659, 8.069, 2.781], [-3.106, 10.759, 2.781], [-3.106, 5.38, 2.781], [-1.553, 8.069, 2.781], [-1.553, 2.69, 2.781], [0.0, 5.38, 2.781], [0.0, 0.0, 2.781], [1.553, 2.69, 2.781], [-6.21, 10.76, 4.678], [-4.657, 8.067, 4.683], [-3.106, 10.756, 4.684], [-3.109, 5.382, 4.684], [-1.554, 8.072, 4.683], [-1.553, 2.688, 4.68], [0.001, 5.381, 4.678], [-0.002, 0.001, 4.68], [1.555, 2.691, 4.676], [1.553, 0.899, 5.264], [-6.21, 8.967, 5.266], [-4.659, 11.658, 5.269], [-4.662, 6.277, 5.281], [-3.107, 8.964, 5.28], [-3.104, 3.585, 5.268], [-1.551, 6.278, 5.265], [3.104, 3.586, 5.275], [0.002, 3.586, 5.263], [-4.654, 11.664, 7.168], [-3.096, 3.588, 7.167], [-6.209, 8.964, 7.162], [-1.554, 6.281, 7.161], [0.001, 3.581, 7.156], [1.548, 0.901, 7.157], [3.108, 3.588, 7.18], [-3.111, 8.96, 7.191], [-4.667, 6.276, 7.191], [-3.102, 10.766, 7.744], [-3.098, 5.381, 7.744], [-0.0, 5.372, 7.745], [-6.219, 10.764, 7.745], [-1.542, 2.693, 7.755], [-9.31, 10.768, 7.756], [1.547, 2.687, 7.77], [-4.672, 8.07, 7.78], [-1.56, 8.058, 7.781], [0.039, 5.402, 9.625], [-6.174, 10.782, 9.626], [-3.098, 10.789, 9.641], [-3.077, 5.372, 9.642], [-1.544, 2.687, 9.664], [0.001, 0.01, 9.666], [1.558, 2.694, 9.669], [-4.678, 8.066, 9.702], [-1.566, 8.055, 9.702], [3.108, 3.589, 10.202], [-4.641, 6.242, 10.223], [-3.127, 8.999, 10.225], [-3.085, 3.586, 10.172], [-4.649, 11.675, 10.174], [-6.234, 9.008, 10.28], [-7.764, 11.65, 10.323], [-0.006, 3.592, 10.323], [-1.528, 6.236, 10.284], [-0.741, 4.581, 12.297], [0.696, 2.205, 12.175], [-7.283, 10.532, 12.302], [-3.447, 9.357, 12.369], [-4.503, 5.798, 12.368], [3.008, 3.537, 12.383], [-4.865, 11.774, 12.276], [1.543, 6.053, 12.275], [-2.05, 6.95, 12.323], [-5.883, 8.214, 12.322], [1.128, 4.077, 14.248], [2.533, 1.642, 14.247], [-1.191, 2.734, 14.249], [0.21, 0.306, 14.25], [-3.975, 7.572, 14.308], [-1.65, 8.925, 14.308], [-0.26, 6.485, 14.331], [-5.39, 9.994, 14.33], [-2.593, 5.146, 14.335], [-3.058, 11.335, 14.338], [-7.251, 10.53, 16.292], [-3.528, 9.467, 16.306], [-0.725, 4.608, 16.293], [2.998, 3.532, 16.269], [-4.448, 5.674, 16.302], [-4.93, 11.882, 16.272], [-5.851, 8.11, 16.302], [1.607, 5.943, 16.273], [0.668, 2.189, 16.248], [-2.125, 7.03, 16.298], [-5.389, 9.996, 18.276], [-1.658, 8.915, 18.27], [1.14, 4.064, 18.258], [0.198, 0.313, 18.256], [-2.592, 5.144, 18.271], [2.53, 1.656, 18.256], [-3.061, 11.343, 18.276], [-0.26, 6.49, 18.272], [-1.192, 2.718, 18.257], [-3.989, 7.568, 18.269], [-7.253, 10.538, 20.251], [-3.518, 9.451, 20.257], [-0.726, 4.602, 20.24], [3.001, 3.532, 20.262], [-4.456, 5.692, 20.265], [-4.916, 11.874, 20.262], [-5.853, 8.119, 20.269], [1.606, 5.955, 20.256], [0.665, 2.186, 20.255], [-2.128, 7.026, 20.259]]}}, {"contact_face": "(111)", "contact_strains_percent": [-3.2, -3.2], "area_angstrom2": 25.1, "formula": "Al27N27Rh16Zr7", "electron_barrier_eV": 1.9, "hole_barrier_eV": 3.71, "interface_energy_J_per_m2": 2.0, "rough_electron_barrier_at_the_opposite_face_eV": 3.38, "k_mesh": [6, 6, 1], "largest_force_eV_per_angstrom": 0.125, "relaxation_settled": true, "thickest_mixed_layer_angstrom": 0.0, "contact_atoms": 23, "contact_atoms_over_3.6_angstrom_from_the_semiconductors": 16, "structure_from_the_learned_potential": {"lattice_angstrom": [[4.659, 2.69, 0.0], [-4.659, 2.69, 0.0], [-0.405, -1.439, 36.391]], "species": ["Rh", "Rh", "Rh", "Zr", "Zr", "Rh", "Rh", "Rh", "Al", "Al", "Al", "N", "N", "N", "Al", "Al", "Al", "N", "N", "N", "Al", "Al", "Al", "N", "N", "N", "Al", "Al", "Al", "N", "N", "N", "Al", "Al", "Al", "N", "N", "N", "Al", "Al", "Al", "N", "N", "N", "Al", "Al", "Al", "N", "N", "N", "Al", "Al", "Al", "N", "N", "N", "Al", "Al", "Al", "N", "N", "N", "Rh", "Zr", "Zr", "Rh", "Rh", "Rh", "Zr", "Zr", "Rh", "Rh", "Rh", "Zr", "Rh", "Rh", "Rh"], "cartesian_positions_angstrom": [[-0.0, 0.901, -15.055], [-2.322, 2.255, -15.053], [2.324, 2.257, -15.055], [-0.0, 3.6, -15.006], [1.552, 0.906, -12.784], [3.897, 2.252, -12.703], [-0.785, 2.264, -12.701], [1.547, 3.583, -12.698], [-0.048, 5.333, -10.282], [-1.489, 2.668, -10.279], [1.54, 2.756, -10.279], [1.553, 0.896, -9.8], [3.107, 3.585, -9.633], [0.0, 3.586, -9.592], [1.552, 0.897, -7.796], [-1.553, 0.896, -7.736], [-0.0, 3.586, -7.715], [0.012, 0.011, -7.175], [1.557, 2.673, -7.176], [-1.57, 2.694, -7.176], [-1.56, 2.691, -5.267], [0.006, 0.005, -5.266], [1.555, 2.682, -5.267], [1.553, 0.896, -4.676], [-1.553, 0.896, -4.688], [-0.0, 3.586, -4.692], [1.553, 0.897, -2.781], [-1.553, 0.897, -2.781], [0.0, 3.586, -2.781], [-1.553, 2.69, -2.193], [0.0, 0.0, -2.193], [1.553, 2.69, -2.193], [-1.553, 2.69, -0.294], [0.0, 0.0, -0.294], [1.553, 2.69, -0.294], [1.553, 0.897, 0.294], [-1.553, 0.897, 0.294], [0.0, 3.586, 0.294], [1.553, 0.897, 2.193], [-1.553, 0.897, 2.193], [0.0, 3.586, 2.193], [-1.553, 2.69, 2.781], [0.0, 0.0, 2.781], [1.553, 2.69, 2.781], [-1.552, 2.69, 4.666], [0.001, 0.002, 4.665], [1.553, 2.69, 4.666], [1.555, 0.896, 5.29], [-1.554, 0.895, 5.287], [0.0, 3.589, 5.287], [-0.002, 3.593, 7.159], [3.103, 3.584, 7.159], [-3.102, 3.584, 7.164], [-1.543, 2.682, 7.793], [1.544, 2.689, 7.794], [-0.001, 0.011, 7.797], [1.498, 2.672, 9.652], [-1.508, 2.659, 9.656], [0.007, 0.027, 9.66], [-3.034, 3.56, 10.314], [-0.011, 3.634, 10.342], [3.04, 3.554, 10.347], [-0.014, 1.315, 12.081], [3.036, 1.78, 12.1], [1.502, 4.436, 12.183], [-2.738, 3.482, 14.273], [-0.354, 4.824, 14.341], [2.008, 3.376, 14.438], [-0.418, 2.183, 14.494], [-3.502, 2.151, 16.725], [-1.173, 0.813, 16.759], [1.146, 2.153, 16.762], [-1.187, 3.514, 16.698], [2.701, 2.158, 19.033], [0.373, 3.501, 19.038], [-1.955, 2.166, 19.036], [0.367, 0.811, 19.049]]}, "structure_relaxed_in_r2scan": {"lattice_angstrom": [[4.659, 2.69, 0.0], [-4.659, 2.69, 0.0], [-0.33, -1.611, 36.484]], "species": ["Rh", "Rh", "Rh", "Zr", "Zr", "Rh", "Rh", "Rh", "Al", "Al", "Al", "N", "N", "N", "Al", "Al", "Al", "N", "N", "N", "Al", "Al", "Al", "N", "N", "N", "Al", "Al", "Al", "N", "N", "N", "Al", "Al", "Al", "N", "N", "N", "Al", "Al", "Al", "N", "N", "N", "Al", "Al", "Al", "N", "N", "N", "Al", "Al", "Al", "N", "N", "N", "Al", "Al", "Al", "N", "N", "N", "Rh", "Zr", "Zr", "Rh", "Rh", "Rh", "Zr", "Zr", "Rh", "Rh", "Rh", "Zr", "Rh", "Rh", "Rh"], "cartesian_positions_angstrom": [[-0.001, 0.892, -15.085], [-2.317, 2.241, -15.081], [2.338, 2.246, -15.084], [0.012, 3.58, -15.003], [1.56, 0.897, -12.846], [3.91, 2.242, -12.729], [-0.778, 2.248, -12.723], [1.577, 3.568, -12.721], [-0.045, 5.333, -10.302], [-1.489, 2.675, -10.3], [1.533, 2.753, -10.3], [1.553, 0.896, -9.78], [3.106, 3.586, -9.641], [-0.0, 3.587, -9.587], [1.554, 0.896, -7.819], [-1.553, 0.896, -7.759], [0.0, 3.587, -7.731], [0.011, 0.012, -7.167], [1.558, 2.674, -7.168], [-1.568, 2.693, -7.167], [-1.561, 2.691, -5.275], [0.006, 0.006, -5.275], [1.556, 2.682, -5.275], [1.553, 0.897, -4.665], [-1.553, 0.896, -4.675], [0.0, 3.586, -4.681], [1.553, 0.897, -2.781], [-1.553, 0.897, -2.781], [0.0, 3.586, -2.781], [-1.553, 2.69, -2.193], [0.0, 0.0, -2.193], [1.553, 2.69, -2.193], [-1.553, 2.69, -0.294], [0.0, 0.0, -0.294], [1.553, 2.69, -0.294], [1.553, 0.897, 0.294], [-1.553, 0.897, 0.294], [0.0, 3.586, 0.294], [1.553, 0.897, 2.193], [-1.553, 0.897, 2.193], [0.0, 3.586, 2.193], [-1.553, 2.69, 2.781], [0.0, 0.0, 2.781], [1.553, 2.69, 2.781], [-1.553, 2.692, 4.677], [0.002, 0.003, 4.678], [1.553, 2.689, 4.677], [1.556, 0.898, 5.281], [-1.554, 0.898, 5.268], [0.002, 3.59, 5.27], [0.002, 3.595, 7.165], [3.102, 3.588, 7.162], [-3.1, 3.589, 7.184], [-1.535, 2.683, 7.759], [1.546, 2.698, 7.763], [-0.007, 0.012, 7.758], [1.514, 2.676, 9.661], [-1.503, 2.666, 9.655], [-0.006, 0.046, 9.652], [-3.048, 3.554, 10.205], [-0.005, 3.659, 10.297], [3.05, 3.564, 10.315], [0.568, 1.518, 12.306], [3.121, 1.826, 12.131], [1.53, 4.448, 12.138], [-2.595, 3.308, 14.409], [-0.256, 4.677, 14.378], [2.053, 3.215, 14.37], [-0.37, 1.995, 14.621], [-3.43, 1.967, 16.808], [-1.12, 0.62, 16.806], [1.22, 1.971, 16.82], [-1.118, 3.33, 16.815], [2.778, 1.973, 19.105], [0.449, 3.314, 19.124], [-1.872, 1.975, 19.12], [0.445, 0.626, 19.112]]}}], "notes_on_the_results": {"notes": ["the search could add or remove atoms at the chemical potentials given, as if from a reservoir, and the interface energy includes what that gained; had the two crystals been their only source, with pure elements left over, the same cells would give 2.60 J/m², or less if those elements reacted in turn"]}, "run_times": ["structure search with the learned potential PET-MAD, 3 runs (77 to 232 atoms): 627 to 1,234 s each on 16 vCPUs (AMD EPYC).", "r²SCAN relaxation in our DFT code, 2 runs (77 to 232 atoms): 140 to 640 s each on 16 vCPUs (AMD EPYC).", "r²SCAN single point in our DFT code (232 atoms): 1,021 s on 16 vCPUs (AMD EPYC).", "r²SCAN single point in our DFT code (77 atoms): 70 s on 16 vCPUs (AMD EPYC)."]}